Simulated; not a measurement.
{"formula": "GdCu2O4", "space_group": "C2/c", "property": "surface energy and band edges", "of": {"face": "(1 1 0)", "terminations": ["O, with GdO at 0.19 Å beneath it as cut", "O, with O at 0.91 Å and 3 Cu at 1.03 Å beneath it as cut"]}, "method": {"name": "r²SCAN on a slab", "program": "dft"}, "notes": ["Those differ slightly, which adds to the error of any difference between the runs, and can by itself fail a check.", "The cut breaks 12.6 Gd–O (2.40 to 2.43 Å) and 6.3 Cu–O (1.92 to 1.94 Å) bonds per nm², for the two new faces together.", "The slab's two sides differ, so its energy and stress are their means, and any pair of numbers is in the order of the terminations.", "The slab is bare and stoichiometric. A learned potential (PET-OMat, with Tb for Gd) chose its cut.", "The remaining notes are on the crystal's structure and ground state.", "r²SCAN can choose the wrong magnetic order, or give one to a crystal that really has none."], "caution": "Some of these results are doubtful; see the notes after them.", "values": {"mean_surface_energy_J_per_m2": null, "ionisation_energy_eV": null, "electron_affinity_eV": null}, "structure": {"cell": {"a": 7.926, "b": 9.613, "c": 5.656, "beta": 133.74}, "sites": [["Gd", "4e", 0, 0.3754, 0.25], ["Cu", "4a", 0, 0, 0], ["Cu", "4c", 0.25, 0.25, 0], ["O", "8f", 0.1526, 0.178, 0.1901], ["O", "8f", 0.2145, 0.4244, 0.1019]], "relaxed_in": "r²SCAN", "starting_structure": "a calculated one from the Materials Project", "slab": {"atoms": 70, "thickness_A": 24.6, "surface_cell": {"a": 5.66, "b": 6.23, "gamma": 63.9}}}, "ground_state": {"method": "r²SCAN", "program": "dft", "energy_above_hull_meV_per_atom": 0, "magnetic_order": "antiferromagnetic"}, "notes_on_the_results": {"notes": ["As cut, the slab has an electric field inside, from a polar cut or from charge that passes between its sides, and it wasn't relaxed. Another termination of this face needn't have one. Such a field tilts a slab's levels, and makes its energy depend on its thickness. So its figures are unreliable, and none is given as a value.", "The remaining notes are on the crystal's structure and ground state.", "Without a U, the gap in r²SCAN of a compound with moments on an open d shell can be several times too narrow."], "on_the_method": {"known_error": "None applies, since it gives no value."}}, "run_times": {"this_property": ["The learned potential PET-OMat, first guess at the structure, which DFT may not use (14 atoms): 14 s on 4 vCPUs (AMD EPYC).", "The learned potential PET-OMat, screening and relaxations of candidate slabs, 3 runs (at most 96 atoms): from 2.4 min to 5.8 min (both of those: 1 face) on 16 vCPUs, summing to 14 min.", "r²SCAN single point, 18 runs (spin-polarised): from 31 s (14 atoms, 175 k-points) to 18 min (112 atoms, 15 k-points, cell with vacuum) on 16 vCPUs, summing to 88 min.", "r²SCAN single point, 3 runs (70 atoms, 90 k-points, spin-polarised, cell with vacuum): 8.1 to 13 min each on 32 vCPUs (AMD EPYC), summing to 30 min.", "r²SCAN relaxation in a fixed cell, 7 runs (spin-polarised, cell with vacuum): from 2.1 min (42 atoms, 16 k-points, 6 steps) to 11 min (112 atoms, 12 k-points, 5 steps) on 16 vCPUs (AMD EPYC), summing to 46 min.", "r²SCAN single point with band energies, 3 runs (spin-polarised): from 40 s (14 atoms, 5×5×5 k-mesh, bands at 1 k-point) to 14 min (112 atoms, 15 k-points, bands at 17 k-points, cell with vacuum) on 16 vCPUs (AMD EPYC), summing to 27 min.", "r²SCAN single point with band energies (14 atoms, 48 k-points, bands at 1 k-point, spin-polarised): 31 s on 4 vCPUs (AMD EPYC).", "r²SCAN single point with band energies (70 atoms, 90 k-points, bands at 29 k-points, spin-polarised, cell with vacuum): 8.8 min on 32 vCPUs (AMD EPYC).", "HSE06 single point with band energies (14 atoms, 48 k-points, bands at 3 k-points, spin-polarised): 85 s on 16 vCPUs (AMD EPYC).", "HSE06 single point, with its SCF unconverged, 2 runs (70 atoms, 6 k-points, spin-polarised, cell with vacuum): 23 to 25 min each on 32 vCPUs (AMD EPYC).", "HSE06 single point, with its SCF unconverged (42 atoms, 16 k-points, spin-polarised, cell with vacuum): 13 min on 16 vCPUs (AMD EPYC).", "HSE06 single point, 2 runs (70 atoms, 6 k-points, spin-polarised, cell with vacuum): 1.9 h each on 32 vCPUs (AMD EPYC).", "r²SCAN single point (70 atoms, 90 k-points, spin-polarised, cell with vacuum): 48 min on 32 vCPUs (AMD EPYC).", "HSE06 single point, unfinished (42 atoms, 16 k-points, spin-polarised, cell with vacuum): 20 h on 16 vCPUs (AMD EPYC).", "r²SCAN relaxation in a fixed cell, 2 runs (84 atoms, spin-polarised, cell with vacuum, 7 steps): 6.6 min (12 k-points) and 11 min (24 k-points) on 16 vCPUs (AMD EPYC).", "r²SCAN relaxation in a fixed cell (140 atoms, 24 k-points, spin-polarised, cell with vacuum, 4 steps): 11 min on 32 vCPUs (AMD EPYC).", "r²SCAN single point, 3 runs (spin-polarised): from 1.9 min (84 atoms, 8 k-points, cell with vacuum) to 12 min (84 atoms, 54 k-points, cell with vacuum) on 16 vCPUs (AMD EPYC), summing to 21 min.", "r²SCAN single point (140 atoms, 54 k-points, spin-polarised, cell with vacuum): 24 min on 32 vCPUs (Intel Xeon).", "HSE06 single point (84 atoms, 8 k-points, spin-polarised, cell with vacuum): 15 min on 32 vCPUs (AMD EPYC).", "Together these used 599 vCPU-hours.", "These runs were for 6 cuts of its faces together."]}}